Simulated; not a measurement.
{"formula": "SrHfTeO6", "space_group": "P-31c", "property": "electronic permittivity and Born charges", "method": {"name": "HSE06 perturbation theory, with the ions held, on the structure from r²SCAN", "program": "dft", "known_error": "In our tests of HSE06 on 19 crystals without moments, the electronic permittivity was typically 2% from the measured one, and at worst 35% too low."}, "notes": ["The indices and the reflectance, at normal incidence, hold well below the gap and above the vibrations, and the polarisability is by Clausius and Mossotti's relation. A single permittivity is a mean over directions, and the single index and the reflectance follow from the mean electronic permittivity. The principal indices are listed lowest first, and the birefringence is their spread.", "Tensors have x along a and y in the plane of a and b, and a Born tensor is that of the atom at its site's listed position, with a row for each direction of the field.", "The structure's stability wasn't tested in HSE06.", "The values leave out spin–orbit coupling.", "The remaining notes are on the crystal's structure and ground state.", "The gap in r²SCAN is typically 20 to 30% too narrow, by our tests."], "values": {"electronic_permittivity": 3.21, "refractive_index": 1.79, "principal_refractive_indices": [1.66, 1.852, 1.852], "birefringence": 0.191, "reflectance_below_the_gap": 0.08, "electronic_polarisability_Å3_per_formula_unit": 13.4, "electronic_permittivity_tensor": [[3.43, 0, 0], [0, 3.43, 0], [0, 0, 2.76]], "born_charges_e": [{"site": "Sr", "mean": 2.67, "tensor": [[2.49, -0.05, 0], [0.05, 2.49, 0], [0, 0, 3.03]]}, {"site": "Hf", "mean": 4.59, "tensor": [[5.47, 0, 0], [0, 5.47, 0], [0, 0, 2.83]]}, {"site": "Te", "mean": 4.77, "tensor": [[5.45, 0, 0], [0, 5.45, 0], [0, 0, 3.4]]}, {"site": "O", "mean": -2.0, "tensor": [[-2.64, -0.53, 0.3], [-0.44, -1.82, -0.35], [0.23, -0.41, -1.54]]}]}, "structure": {"cell": {"a": 5.388, "c": 10.554}, "sites": [["Sr", "2b", 0, 0, 0], ["Hf", "2c", "1/3", "2/3", 0.25], ["Te", "2d", "2/3", "1/3", 0.25], ["O", "12i", 0.0217, 0.3886, 0.6468]], "relaxed_in": "r²SCAN", "starting_structure": "a calculated one from the Alexandria database"}, "ground_state": {"method": "r²SCAN", "program": "dft", "energy_above_hull_meV_per_atom": 12, "magnetic_order": "none"}, "run_times": {"this_property": ["HSE06 single point (18 atoms, 12 k-points): 18 s on 16 vCPUs (Intel Xeon).", "HSE06 DFPT permittivity and Born charges with their ground state (18 atoms, 12 k-points, further k-points of its own for the field's response): 52 s on 16 vCPUs (Intel Xeon).", "Together these used 19 vCPU-minutes."]}}